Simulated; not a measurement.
{"formula": "Mg14NiVO16", "space_group": "P4/mmm", "property": "lattice thermal conductivity", "of": {"temperature_K": 300}, "method": {"name": "the phonons' Boltzmann equation with three-phonon, four-phonon and isotope scattering but none by spins, and wave-like tunnelling between branches, on forces from r²SCAN+U", "program": "The DFT code, phono3py 4.13 and FourPhonon 1.3, with our own scripts for the force constants", "known_error": "In our test of r²SCAN near 300 K on 44 crystals that are bonded in three dimensions, it lay typically 13% above single crystals' measured values and 50% above polycrystals', and one in ten was off by a factor of 2. None of those was a metal or a magnet, or held hydrogen."}, "notes": ["The conductivity is a mean over directions, for the perfect lattice as it is at 0 K, whether or not that survives to this temperature.", "The force constants were fitted to the forces in 22 randomly displaced supercells, with Born charges found by perturbation theory with PBEsol+U, on the crystal as relaxed in that, with a U of 6.2 eV on Ni and 2.4 eV on V.", "The forces are those of the antiferromagnetic state that was calculated, at 0 K. Heat that the spins carry is left out, and so is their scattering of phonons. That scattering would lower the lattice's part, above all where the spins are disordered. In our test at 300 K, MnF₂, MnO and MnTe, and NiO and Fe₂O₃ with a U, came out at 0.7 to 1.4 times their measured conductivities, but Cr₂O₃ at 3.4 times.", "The strongest bonds set the cubic forces' share, which says little of a loosely held atom.", "The carriers' medians are weighted by the heat that each mode carries, and that of the free path needn't be the product of the other two. These medians follow whichever modes still carry the heat, so more scattering can raise them.", "Branches are counted from the lowest at each wavevector.", "The phonons' mesh has 225 wavevectors, and a listed mode's share of the heat is that of all its equivalent wavevectors together. The modes nearest Γ also stand for the longer waves that the mesh misses, so their shares, and those of the lowest frequencies, depend on the mesh.", "Tunnelling between branches is in the conductivity, and is left out of the shares of the heat and of the medians.", "This cell is nearly made up of copies of a smaller one, whose branches it folds together, so tunnelling's share isn't settled. In our test, on structures that a learned potential relaxed and with its forces, practically pure MgO, Si and AlN in cells of 16 to 64 atoms got 11 to 25% less conductivity than in their own cells, and up to 22% of it counted as tunnelling, against under 1%.", "The crystal is taken as perfectly ordered, and any mixing of its elements on one kind of site, as in a solid solution, would usually lower the conductivity, and greatly if their masses differ widely.", "An element's sites are numbered in the order in which the structure lists them.", "The heat capacity and the diffusivity too are the vibrations' alone.", "Wavevectors q are in the reciprocal axes of the conventional cell.", "The remaining notes are on the crystal's structure and ground state.", "In our tests on oxides, the gap in r²SCAN with a U missed measured ones by 0.5 eV on average, and was about as often too wide as too narrow.", "r²SCAN+U can choose the wrong magnetic order, or give one to a crystal that really has none."], "caution": "The crystal's structure or ground state is in some doubt; see the notes after the results.", "values": {"conductivity_W_per_m_K": 33, "conductivity_by_axis_W_per_m_K": {"a": 32, "b": 32, "c": 35}, "isotopically_pure_conductivity_W_per_m_K": 35, "conductivity_in_100_nm_grains_W_per_m_K": 14, "conductivity_by_axis_within_one_100_nm_grain_W_per_m_K": {"a": 13, "b": 13, "c": 16}, "frequency_below_which_heat_is_carried_in_100_nm_grains_cm-1": {"50%": 178, "90%": 385}, "percent_of_heat_by_the_lowest_three_branches_in_100_nm_grains": 42, "lattice_thermal_diffusivity_mm2_per_s": 10, "isochoric_heat_capacity_MJ_per_m3_K": 3.3, "heat_carriers": {"median_free_path_nm": 200, "median_speed_km_per_s": 5.9, "median_lifetime_ps": 35, "percent_of_heat_capacity_that_carries_half_the_heat": 0.32}, "frequency_below_which_heat_is_carried_cm-1": {"50%": 93, "90%": 321}, "percent_of_heat_by_frequency_cm-1": {"0 to 50": 19, "50 to 100": 32, "100 to 150": 22, "150 to 200": 8, "200 to 250": 3, "250 to 300": 3, "300 to 350": 6, "350 to 400": 3, "over 400": 3}, "percent_of_heat_by_branch": {"1": 21, "2": 43, "3": 9, "4": 4, "5": 3, "6": 1, "7 to 96": 19}, "modes_that_carry_the_most_heat": [{"branch": 1, "at": "q = (1/5, 0, 0)", "equivalent_wavevectors": 4, "frequency_cm-1": 47, "speed_km_per_s": 5.9, "lifetime_ps": 210, "percent_of_heat": 9.8}, {"branch": 2, "at": "q = (1/5, 0, 0)", "equivalent_wavevectors": 4, "frequency_cm-1": 48, "speed_km_per_s": 5.9, "lifetime_ps": 200, "percent_of_heat": 9.5}, {"branch": 2, "at": "q = (1/5, 0, 1/9)", "equivalent_wavevectors": 8, "frequency_cm-1": 71, "speed_km_per_s": 6.0, "lifetime_ps": 100, "percent_of_heat": 8.9}, {"branch": 2, "at": "q = (1/5, 1/5, 0)", "equivalent_wavevectors": 4, "frequency_cm-1": 67, "speed_km_per_s": 6.0, "lifetime_ps": 120, "percent_of_heat": 5.1}, {"branch": 2, "at": "q = (0, 0, 1/9)", "equivalent_wavevectors": 2, "frequency_cm-1": 53, "speed_km_per_s": 5.9, "lifetime_ps": 180, "percent_of_heat": 4.8}, {"branch": 1, "at": "q = (0, 0, 1/9)", "equivalent_wavevectors": 2, "frequency_cm-1": 53, "speed_km_per_s": 5.9, "lifetime_ps": 180, "percent_of_heat": 4.8}, {"branch": 2, "at": "q = (2/5, 1/5, 0)", "equivalent_wavevectors": 8, "frequency_cm-1": 105, "speed_km_per_s": 5.7, "lifetime_ps": 40, "percent_of_heat": 2.5}, {"branch": 3, "at": "q = (1/5, 0, 1/9)", "equivalent_wavevectors": 8, "frequency_cm-1": 110, "speed_km_per_s": 8.9, "lifetime_ps": 11, "percent_of_heat": 2.2}], "heat_capacity_weighted_anharmonic_linewidth_percent_of_frequency": 0.73, "cubic_forces_at_classical_thermal_displacements_percent_of_harmonic": 13, "four_phonon_percent_of_heat_carrying_phonons_scattering": 4, "tunnelling_percent_of_conductivity": null}, "structure": {"cell": {"a": 8.422, "c": 4.214}, "sites": [["Mg", "2e", 0, 0.5, 0.5], ["Mg", "4k", 0.2489, 0.2489, 0.5], ["Mg", "4l", 0.2489, 0, 0], ["Mg", "4n", 0.2489, 0.5, 0], ["Ni", "1b", 0, 0, 0.5], ["V", "1d", 0.5, 0.5, 0.5], ["O", "1a", 0, 0, 0], ["O", "1c", 0.5, 0.5, 0], ["O", "2f", 0, 0.5, 0], ["O", "4j", 0.2499, 0.2499, 0], ["O", "4m", 0.2503, 0, 0.5], ["O", "4o", 0.245, 0.5, 0.5]], "relaxed_in": "r²SCAN+U (U = 2.4 eV on Ni and 1 eV on V)", "starting_structure": "a calculated one from the Materials Project"}, "ground_state": {"method": "r²SCAN+U", "program": "dft", "energy_above_hull_meV_per_atom": 32, "magnetic_order": "antiferromagnetic"}, "notes_on_the_results": {"notes": ["The conductivity would be 5% higher without four-phonon scattering, and unchanged in the relaxation-time approximation.", "Our own correction for the longest sound waves, which phono3py's mesh samples poorly, gives 19% of the conductivity.", "The grains' walls are taken to scatter every phonon. The conductivity in grains includes 1.4 W/(m K) of tunnelling, which was calculated again with the walls' scattering added to the modes' widths. The values by axis within one grain include tunnelling.", "Tunnelling isn't calculated again for the mean values without four-phonon scattering and with one isotope of each element, but is held at 1.4 W/(m K).", "By the fitted force constants, the lowest optical mode at Γ is 177 cm⁻¹, moving the atoms mostly along c, with 47% of its kinetic energy on Ni, 22% on V, 18% on O and 12% on Mg; and the lowest mode of the waves that double the cell, at X, is 112 cm⁻¹, moving the atoms mostly perpendicular to c, with 45% of its kinetic energy on Mg (19% on Mg3 and 14% on Mg2), 32% on O (13% on O5) and 22% on Ni. A mode can be low because its atoms are heavy, so these shares needn't show which atom is held most loosely.", "A separate calculation of its harmonic spectrum, by frozen waves, found no imaginary mode at its own wavevectors.", "The remaining notes are on the crystal's structure and ground state.", "The lowest calculated mixture of competing phases rests on the fitted energy of Ni, with which that metal's compounds are usually off by 0.1 eV for each of its atoms, and seldom by over 0.3. Alloys and other metal-rich compounds of Ni are left out in r²SCAN+U, and one of them might lower the mixture."]}, "run_times": {"this_property": ["Drawing of randomly displaced supercells: 5 s on 4 vCPUs (AMD EPYC).", "r²SCAN+U single point, 26 runs (spin-polarised): from 66 s (192 atoms, 4 k-points) to 10 min (320 atoms, 2×2×2 k-mesh) on 16 vCPUs, summing to 87 min.", "PBEsol+U single point, 2 runs (64 atoms, spin-polarised): 10 s (3×3×3 k-mesh) and 32 s (5×5×5 k-mesh) on 16 vCPUs (AMD EPYC).", "PBEsol+U relaxation (64 atoms, 3×3×3 k-mesh, spin-polarised, 5 steps): 23 s on 16 vCPUs (AMD EPYC).", "PBEsol+U single point with band energies, 3 runs (64 atoms, 5×5×5 k-mesh, spin-polarised): from 50 s (bands at 17 k-points) to 72 s (bands at 52 k-points) on 16 vCPUs (AMD EPYC), summing to 2.9 min.", "PBEsol+U DFPT permittivity and Born charges with their ground state (64 atoms, 36 k-points, further k-points of its own for the field's response, spin-polarised): 2.2 min on 16 vCPUs (AMD EPYC).", "phono3py and FourPhonon, phonon Boltzmann transport with three-phonon scattering and randomly sampled four-phonon processes, after a fit of force constants to given forces (32 atoms, 225 three-phonon q-points): 7.0 min on 16 vCPUs (AMD EPYC).", "Together these used 27 vCPU-hours."]}}